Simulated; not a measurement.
{"formula": "Cu2HgGeTe4", "space_group": "I-42m", "property": "electric field gradients and quadrupole couplings", "method": {"name": "r²SCAN+rVV10", "program": "dft", "known_error": "These runs use's own PAW data, which differ from the ground state's."}, "notes": ["The gradients are for atoms at rest. Vzz is the tensor's principal value of largest size. A coupling is the size of eQVzz/h, for the isotope's tabulated quadrupole moment Q (Stone, IAEA, INDC(NDS)-0833, 2021).", "Spin–orbit coupling is left out, which can move the gradients at and beside Hg and Te. In our tests it moved some heavy elements' by next to nothing, and Bi's in Bi₂Se₃ by over half.", "We haven't compared a gradient at Hg with measurement, so the known error doesn't cover it.", "The remaining notes are on the crystal's structure and ground state.", "r²SCAN+rVV10 puts Cu's and Ag's filled d levels too high, so such a compound's gap is typically 0.6 to 1.1 eV too narrow, and can close."], "caution": "Some of these results are doubtful; see the notes after them.", "values": {"sites": {"Cu": {"Vzz_1e21_V_per_m2": -0.7, "asymmetry": 0.0, "isotope": "63Cu", "quadrupole_coupling_size_MHz": 3.7, "highest_NQR_line_MHz": 1.85}, "Hg": {"Vzz_1e21_V_per_m2": 3.54, "asymmetry": 0.0, "Vzz_axis": "along c", "isotope": "201Hg", "quadrupole_coupling_size_MHz": 33.2, "highest_NQR_line_MHz": 16.6}, "Ge": {"Vzz_1e21_V_per_m2": -0.46, "asymmetry": 0.0, "isotope": "73Ge", "quadrupole_coupling_size_MHz": 2.17, "highest_NQR_line_MHz": 0.362}, "Te": {"Vzz_1e21_V_per_m2": 40.3, "asymmetry": 0.58}}}, "structure": {"cell": {"a": 6.153, "c": 11.908}, "sites": [["Cu", "4d", 0, 0.5, 0.25], ["Hg", "2a", 0, 0, 0], ["Ge", "2b", 0, 0, 0.5], ["Te", "8i", 0.2357, 0.2357, 0.3617]], "relaxed_in": "r²SCAN+rVV10", "starting_structure": "a calculated one, made by putting other elements into a structure from the Materials Project or the Crystallography Open Database and relaxing it with the learned potential PET-OMat"}, "ground_state": {"method": "r²SCAN+rVV10", "program": "dft", "energy_above_hull_meV_per_atom": 1, "magnetic_order": "none"}, "notes_on_the_results": {"notes": ["At Cu, Ge and Te, a coarser mesh of k-points may change the gradient by up to a quarter, or by 0.04 × 10²¹ V/m² where it is small."]}, "run_times": {"this_property": ["r²SCAN+rVV10 single point with electric field gradients (8 atoms, 2,025 k-points): 4.2 min on 4 vCPUs (Intel Xeon).", "r²SCAN+rVV10 single point with electric field gradients on a coarser k-mesh as a check (8 atoms, 864 k-points): 61 s on 4 vCPUs (Intel Xeon).", "Together these used 21 vCPU-minutes."]}}